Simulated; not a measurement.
{"formula": "Ag2NiPO4", "space_group": "Pmn2_1", "property": "electric field gradients and quadrupole couplings", "method": {"name": "r²SCAN+U (U = 2.4 eV on Ni)", "program": "our DFT code", "known_error": "In our tests on 74 crystals, none a known magnet or with a U, 83 quadrupole couplings lay typically 10% from the measured ones, but small ones can be far off, and in four salts with nearly degenerate d orbitals Fe's Mössbauer splittings were mostly 1.6 to 3 times too large."}, "notes": ["The gradients are for atoms at rest. Vzz is the tensor's principal value of largest size. A coupling is the size of eQVzz/h, for the isotope's tabulated quadrupole moment Q (Stone, IAEA, INDC(NDS)-0833, 2021). A site's number counts its element's sites in the structure's order.", "The gradient at Ni is less sure than the known error says. In our repeats of gradients over 0.3 × 10²¹ V/m² that passed our other checks, our DFT code's and VASP's sizes differed by over a quarter at 17 of 48 sites of Ni and 12 of 44 of Ir, against 4% of all others.", "The gradients are those of the magnetic state, whose order, uneven filling of the orbitals or slight distortion can give a site a gradient or an asymmetry that the structure's symmetry forbids. Where it makes a site's atoms differ, the largest is given. An NQR line leaves out the hyperfine field of that order, which would split it.", "The remaining notes are on the crystal's structure and ground state.", "r²SCAN+U can choose the wrong magnetic order, or give one to a crystal that really has none."], "caution": "Some of these results are doubtful; see the notes after them.", "values": {"sites": {"Ag": {"Vzz_1e21_V_per_m2": -6.12, "asymmetry": 0.67}, "Ni": {"Vzz_1e21_V_per_m2": -8.95, "asymmetry": 0.15, "isotope": "61Ni", "quadrupole_coupling_size_MHz": 35.1, "highest_NQR_line_MHz": 17.6}, "P": {"Vzz_1e21_V_per_m2": -0.64, "asymmetry": 0.77}, "O1": {"Vzz_1e21_V_per_m2": -7.8, "asymmetry": 0.96, "Vzz_axis": "along a", "isotope": "17O", "quadrupole_coupling_size_MHz": 4.83, "highest_NQR_line_MHz": 1.29}, "O2": {"Vzz_1e21_V_per_m2": 9.22, "asymmetry": 0.66, "Vzz_axis": "towards a neighbouring P", "isotope": "17O", "quadrupole_coupling_size_MHz": 5.71, "highest_NQR_line_MHz": 1.6}, "O3": {"Vzz_1e21_V_per_m2": 9.02, "asymmetry": 0.5, "Vzz_axis": "towards a neighbouring P", "isotope": "17O", "quadrupole_coupling_size_MHz": 5.58, "highest_NQR_line_MHz": 1.6}}}, "structure": {"cell": {"a": 6.208, "b": 7.123, "c": 4.735}, "sites": [["Ag", "4b", 0.235, 0.1093, 0], ["Ni", "2a", 0, 0.6579, 0.0077], ["P", "2a", 0, 0.3966, 0.5307], ["O", "2a", 0, 0.4003, 0.8553], ["O", "2a", 0, 0.6007, 0.4193], ["O", "4b", 0.1998, 0.2867, 0.4289]], "relaxed_in": "r²SCAN+U (U = 2.4 eV on Ni)", "starting_structure": "a calculated one from the Alexandria database"}, "ground_state": {"method": "r²SCAN+U", "program": "our DFT code", "energy_above_hull_meV_per_atom": 183, "magnetic_order": "antiferromagnetic"}, "notes_on_the_results": {"notes": ["By Löwdin's projections, O1's p orbital along the axis of Vzz holds 1.83 electrons, and the two across it 1.66 each on average; O2's p orbital along the axis of Vzz holds 1.58 electrons, and the two across it 1.80 each on average; O3's p orbital along the axis of Vzz holds 1.58 electrons, and the two across it 1.80 each on average. These counts move charge from anions to cations, so they compare only between sites with like neighbours, and to about 0.03 electron. In our tests such counts followed large changes of a gradient, but not always those of about 10%.", "At Ag, Ni and P, a coarser mesh of k-points may change the gradient by up to a quarter, or by 0.04 × 10²¹ V/m² where it is small.", "Where the asymmetry is near 1, Vzz's sign and axis say little.", "The remaining notes are on the crystal's structure and ground state.", "The electrons with a U may settle in several states, and this is the lowest that a search found in this cell.", "The crystal comes out as a metal with its U, which suits insulators: a U favours moments, and an order of charges or orbitals that would open a gap can be missed."]}, "run_times": {"this_property": ["Our DFT code, r²SCAN+U single point with electric field gradients, 2 runs (32 atoms, spin-polarised): 2.5 min (144 k-points) and 5.8 min (288 k-points) on 16 vCPUs.", "Our DFT code, r²SCAN+U single point (32 atoms, 245 k-points, spin-polarised): 10 min on 16 vCPUs (Intel Xeon).", "Together these used 4.9 vCPU-hours."]}}